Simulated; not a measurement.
{"formula": "Hf3TiO8", "space_group": "P-1", "property": "surface energy and band edges", "of": {"face": "(0 1 0)", "termination": "2 O, with O at 0.57 Å beneath it as cut"}, "method": {"name": "r²SCAN on a slab, with HSE06 for the band edges that are marked so", "program": "dft", "known_error": "In our tests on ten faces, ionisation energies were on average 0.4 eV off in HSE06 and 0.8 in r²SCAN, and up to 1.1 and 1.7 too low (MgO), and seven faces' affinities 0.3 and 0.4 eV off on average, and up to 0.9 and 1.2; the surface energy is untested."}, "notes": ["The band edges are the crystal's own, and leave out the face's states in the gap.", "The cut breaks 15.5 Hf–O (2.16 to 2.24 Å) and 7.8 Ti–O (2.00 to 2.28 Å) bonds per nm², for the two new faces together.", "The slab is bare and stoichiometric. A learned potential (PET-OMat) chose its cut and starting positions, from which r²SCAN relaxed it, with its middle held. A reconstruction may have been missed.", "The values leave out spin–orbit coupling.", "The remaining notes are on the crystal's structure and ground state.", "In a wide-gap oxide of Ti, V, Nb, Ta, Mo or W, the gap in r²SCAN is typically 0 to 15% below the measured edge of absorption, by our tests."], "values": {"surface_energy_J_per_m2": 1.53, "ionisation_energy_eV": 7.72, "electron_affinity_eV": 4.4, "ionisation_energy_hse06_eV": 8.45, "electron_affinity_hse06_eV": 3.86, "gap_at_face_eV": 3.0, "filled_surface_states_above_valence_top_eV": 0.33, "tensile_surface_stress_averaged_over_directions_N_per_m": 3.4, "outer_atoms_move_out_from_slab_middle_A": {"O": -0.14}}, "structure": {"cell": {"a": 5.044, "b": 5.26, "c": 10.203, "alpha": 90.66, "beta": 90.83, "gamma": 99.17}, "sites": [["Hf", "2i", 0.2154, 0.2859, 0.4804], ["Hf", "2i", 0.2183, 0.2916, 0.9786], ["Hf", "2i", 0.2201, 0.794, 0.7704], ["Ti", "2i", 0.2484, 0.7938, 0.2731], ["O", "2i", 0.0391, 0.0346, 0.6243], ["O", "2i", 0.0505, 0.0217, 0.1219], ["O", "2i", 0.0613, 0.533, 0.6248], ["O", "2i", 0.0633, 0.5293, 0.1342], ["O", "2i", 0.4273, 0.6471, 0.407], ["O", "2i", 0.426, 0.6567, 0.9168], ["O", "2i", 0.4337, 0.137, 0.3383], ["O", "2i", 0.4449, 0.16, 0.8323]], "relaxed_in": "r²SCAN", "starting_structure": "an ordered model of a disordered alloy, made by putting other elements into a structure from the Materials Project or the Crystallography Open Database and relaxing it with the learned potential PET-OMat", "slab": {"atoms": 72, "thickness_A": 15.6, "surface_cell": {"a": 5.04, "b": 10.2, "gamma": 89.2}}}, "ground_state": {"method": "r²SCAN", "program": "dft", "energy_above_hull_meV_per_atom": 27, "magnetic_order": "none"}, "notes_on_the_results": {"notes": ["Another cut of this face gives 1.48 J/m²."]}, "run_times": {"this_property": ["The learned potential PET-OMat, first guess at the structure, which DFT may not use (24 atoms): 12 s on 4 vCPUs (AMD EPYC).", "The learned potential PET-OMat, screening and relaxations of candidate slabs, 4 runs: from 2.0 min (at most 128 atoms, 1 face) to 7.8 min (at most 128 atoms, 18 faces) on 16 vCPUs, summing to 17 min.", "r²SCAN relaxation in a fixed cell, 8 runs (cell with vacuum): from 29 s (48 atoms, 8 k-points, 6 steps) to 2.3 min (144 atoms, 6 k-points, 7 steps) on 16 vCPUs (AMD EPYC), summing to 9.1 min.", "r²SCAN single point, 14 runs: from 7 s (24 atoms, 48 k-points) to 79 s (144 atoms, 6 k-points, cell with vacuum) on 16 vCPUs, summing to 6.3 min.", "r²SCAN single point (24 atoms, 40 k-points): 19 s on 4 vCPUs (AMD EPYC).", "r²SCAN single point with band energies, 4 runs (cell with vacuum): from 59 s (72 atoms, 8 k-points, bands at 22 k-points) to 2.5 min (120 atoms, 8 k-points, bands at 22 k-points) on 16 vCPUs (AMD EPYC), summing to 7.0 min.", "r²SCAN single point with band energies, 2 runs (24 atoms, bands at 1 k-point): 14 s (18 k-points) and 18 s (32 k-points) on 4 vCPUs (AMD EPYC).", "HSE06 single point with band energies (24 atoms, 18 k-points, bands at 1 k-point): 20 s on 16 vCPUs (AMD EPYC).", "HSE06 single point (96 atoms, 2 k-points, cell with vacuum): 63 min on 32 vCPUs (AMD EPYC).", "HSE06 single point, 3 runs (cell with vacuum): from 20 min (48 atoms, 6 k-points) to 2.5 h (72 atoms, 3 k-points) on 16 vCPUs, summing to 3.2 h.", "Together these used 96 vCPU-hours.", "These runs were for 4 cuts of its faces together."]}}